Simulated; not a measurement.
{"material": "amorphous GeZnO₃ on 4H-SiC", "family": "amorphous insulators on GaN and silicon carbide", "design": {"channel": "4H-SiC", "host": "Ge", "guest": "Zn", "share": 0.5, "nitrogen": 0}, "what": "one periodic stack of amorphous GeZnO₃ and 4H-SiC(0001), with two interfaces", "formula": "Zn23C120Ge23H24O81Si120", "method": "Quenched from the melt with the learned potential PET-MAD, and partly relaxed in r²SCAN with the channel's inner planes held. The barriers use this stack's line-up, HSE06 edges for the channel, and dielectric-dependent PBE0 edges for the vibrating glass. The channel is two mirrored halves, whose backs are capped with hydrogen and face each other across a gap.", "check_against_measurements": {"summary": "Barriers for holes were compared with 18 photoemission values from three groups, mostly of simple oxides on GaN. A change of insulator within one group's values was 0.63 eV off, against 1.03 eV for predicting no change, but among the metal oxides alone it was hardly better than predicting no change. Barriers for electrons failed the same check (1.6 eV off, no better than no change), and oxynitrides, the interface's own dipole and the other properties are unchecked.", "properties": {"barrier for holes": {"bar": "missed, with an error in a change of 0.63 eV, where 0.5 was allowed and predicting no change gives 1.03", "least_change_taken_as_resolved": "0.65 eV"}}, "failed": {"barrier for electrons": "an error in a change of 1.63 eV, against a bar of 0.50 and 1.60 for predicting no change"}}, "known_limit": "Against 12 measured cases on GaN and SiC, ten of this method's conduction edges were within about 0.8 eV, as often high as low. MgO's was about 3 eV too low, and that of an oxide of Al and Ti 1.5 eV too high. So a change in the barrier for electrons between insulators was no better than predicting none.", "caveats": ["By our own rule, a cell is partly crystallised if its cations' strongest Bragg peak is over half a perfect crystal's. Glassy ones have 0.15 to 0.4 of it, and some lie between.", "The hybrid's gaps of these glasses can miss those of real films by about 2 eV either way. Silica's is 9.9 eV against a measured 8.9 (Afanas'ev and Stesmans, 2000), and MgO's barriers on GaN are 2.3 eV for holes and 0.1 for electrons, against a measured 1.2 and 2.8 (Supardan and colleagues, 2019)."], "quench_ps": 14.1, "partly_crystallised": false, "strongest_bragg_peak_of_the_cations": 0.222, "barriers_ev": {"electrons": -1.498, "holes": 3.176}, "r2scan_gap_at_one_k_point_ev": 0.495, "largest_force_left_ev_angstrom": 0.054, "structure_from_learned_potential": {"lattice_angstrom": [[9.228, 5.328, 0.0], [-9.228, 5.328, 0.0], [0.0, 0.0, 47.347]], "sites_fractional": [["Si", 0.9966, 0.4989, 0.579], ["Si", 0.1659, 0.8341, 0.579], ["Si", 0.9998, 0.9987, 0.5795], ["Si", 0.1625, 0.3323, 0.5796], ["Si", 0.3346, 0.6701, 0.58], ["Si", 0.3318, 0.1695, 0.5796], ["Si", 0.501, 0.5024, 0.5776], ["Si", 0.6731, 0.8394, 0.5798], ["Si", 0.5006, 0.005, 0.5808], ["Si", 0.6664, 0.3398, 0.579], ["Si", 0.8318, 0.6682, 0.5769], ["Si", 0.84, 0.1714, 0.5803], ["C", 0.1664, 0.6673, 0.5662], ["C", 0.3334, 0.0022, 0.5663], ["C", 0.1644, 0.1668, 0.5659], ["C", 0.3314, 0.5004, 0.5666], ["C", 0.503, 0.8377, 0.5671], ["C", 0.4989, 0.3339, 0.5651], ["C", 0.6661, 0.6704, 0.5647], ["C", 0.8371, 0.0046, 0.5658], ["C", 0.6701, 0.1713, 0.5675], ["C", 0.8323, 0.5019, 0.5646], ["C", 0.9999, 0.8345, 0.5651], ["C", 0.0008, 0.3356, 0.5653], ["Si", 0.1667, 0.6667, 0.5262], ["Si", 0.3335, 0.0004, 0.5262], ["Si", 0.1658, 0.1664, 0.526], ["Si", 0.3324, 0.4999, 0.5262], ["Si", 0.5006, 0.8343, 0.5265], ["Si", 0.4997, 0.3329, 0.5256], ["Si", 0.6663, 0.6675, 0.5254], ["Si", 0.8342, 0.0011, 0.526], ["Si", 0.6674, 0.1675, 0.5266], ["Si", 0.833, 0.5, 0.5254], ["Si", 0.0002, 0.8338, 0.5255], ["Si", 0.0001, 0.3334, 0.5258], ["C", 0.1667, 0.5, 0.5124], ["C", 0.3333, 0.8333, 0.5124], ["C", 0.1667, 1.0, 0.5124], ["C", 0.3333, 0.3333, 0.5124], ["C", 0.5, 0.6667, 0.5124], ["C", 0.5, 0.1667, 0.5124], ["C", 0.6667, 0.5, 0.5124], ["C", 0.8333, 0.8333, 0.5124], ["C", 0.6667, 1.0, 0.5124], ["C", 0.8333, 0.3333, 0.5124], ["C", 0.0, 0.6667, 0.5124], ["C", 0.0, 0.1667, 0.5124], ["Si", 0.1667, 0.5, 0.4724], ["Si", 0.3333, 0.8333, 0.4724], ["Si", 0.1667, 1.0, 0.4724], ["Si", 0.3333, 0.3333, 0.4724], ["Si", 0.5, 0.6667, 0.4724], ["Si", 0.5, 0.1667, 0.4724], ["Si", 0.6667, 0.5, 0.4724], ["Si", 0.8333, 0.8333, 0.4724], ["Si", 0.6667, 1.0, 0.4724], ["Si", 0.8333, 0.3333, 0.4724], ["Si", 0.0, 0.6667, 0.4724], ["Si", 0.0, 0.1667, 0.4724], ["C", 0.1667, 0.6667, 0.4591], ["C", 0.3333, 0.0, 0.4591], ["C", 0.1667, 0.1667, 0.4591], ["C", 0.3333, 0.5, 0.4591], ["C", 0.5, 0.8333, 0.4591], ["C", 0.5, 0.3333, 0.4591], ["C", 0.6667, 0.6667, 0.4591], ["C", 0.8333, 0.0, 0.4591], ["C", 0.6667, 0.1667, 0.4591], ["C", 0.8333, 0.5, 0.4591], ["C", 0.0, 0.8333, 0.4591], ["C", 0.0, 0.3333, 0.4591], ["Si", 0.1667, 0.6667, 0.4193], ["Si", 0.3333, 0.0, 0.4193], ["Si", 0.1667, 0.1667, 0.4193], ["Si", 0.3333, 0.5, 0.4193], ["Si", 0.5, 0.8333, 0.4193], ["Si", 0.5, 0.3333, 0.4193], ["Si", 0.6667, 0.6667, 0.4193], ["Si", 0.8333, 0.0, 0.4193], ["Si", 0.6667, 0.1667, 0.4193], ["Si", 0.8333, 0.5, 0.4193], ["Si", 0.0, 0.8333, 0.4193], ["Si", 0.0, 0.3333, 0.4193], ["C", 1.0, 0.5, 0.4061], ["C", 0.1667, 0.8333, 0.4061], ["C", 0.0, 0.0, 0.4061], ["C", 0.1667, 0.3333, 0.4061], ["C", 0.3333, 0.6667, 0.4061], ["C", 0.3333, 0.1667, 0.4061], ["C", 0.5, 0.5, 0.4061], ["C", 0.6667, 0.8333, 0.4061], ["C", 0.5, 1.0, 0.4061], ["C", 0.6667, 0.3333, 0.4061], ["C", 0.8333, 0.6667, 0.4061], ["C", 0.8333, 0.1667, 0.4061], ["Si", 1.0, 0.5, 0.3661], ["Si", 0.1667, 0.8333, 0.3661], ["Si", 0.0, 0.0, 0.3661], ["Si", 0.1667, 0.3333, 0.3661], ["Si", 0.3333, 0.6667, 0.3661], ["Si", 0.3333, 0.1667, 0.3661], ["Si", 0.5, 0.5, 0.3661], ["Si", 0.6667, 0.8333, 0.3661], ["Si", 0.5, 1.0, 0.3661], ["Si", 0.6667, 0.3333, 0.3661], ["Si", 0.8333, 0.6667, 0.3661], ["Si", 0.8333, 0.1667, 0.3661], ["C", 0.1667, 0.6667, 0.3528], ["C", 0.3333, 0.0, 0.3528], ["C", 0.1667, 0.1667, 0.3528], ["C", 0.3333, 0.5, 0.3528], ["C", 0.5, 0.8333, 0.3528], ["C", 0.5, 0.3333, 0.3528], ["C", 0.6667, 0.6667, 0.3528], ["C", 0.8333, 0.0, 0.3528], ["C", 0.6667, 0.1667, 0.3528], ["C", 0.8333, 0.5, 0.3528], ["C", 0.0, 0.8333, 0.3528], ["C", 0.0, 0.3333, 0.3528], ["H", 0.1667, 0.6667, 0.3302], ["H", 0.3333, 0.0, 0.3302], ["H", 0.1667, 0.1667, 0.3302], ["H", 0.3333, 0.5, 0.3302], ["H", 0.5, 0.8333, 0.3302], ["H", 0.5, 0.3333, 0.3302], ["H", 0.6667, 0.6667, 0.3302], ["H", 0.8333, 0.0, 0.3302], ["H", 0.6667, 0.1667, 0.3302], ["H", 0.8333, 0.5, 0.3302], ["H", 0.0, 0.8333, 0.3302], ["H", 0.0, 0.3333, 0.3302], ["Si", 0.9982, 0.501, 0.9996], ["Si", 0.1704, 0.8356, 0.9993], ["Si", 0.0025, 0.0001, 0.0003], ["Si", 0.1719, 0.3402, 0.0004], ["Si", 0.3342, 0.6658, 0.9992], ["Si", 0.3407, 0.1704, 0.9993], ["Si", 0.5016, 0.5025, 0.0001], ["Si", 0.671, 0.838, 0.9987], ["Si", 0.5028, 0.0055, 0.9989], ["Si", 0.6669, 0.3342, 0.0019], ["Si", 0.8351, 0.6665, 0.9985], ["Si", 0.834, 0.165, 0.0016], ["C", 0.1677, 0.6661, 0.0126], ["C", 0.3365, 0.0026, 0.0133], ["C", 0.17, 0.1692, 0.0117], ["C", 0.3365, 0.5026, 0.0142], ["C", 0.5021, 0.8359, 0.0115], ["C", 0.5014, 0.3369, 0.0142], ["C", 0.6695, 0.6699, 0.012], ["C", 0.8363, 0.0004, 0.0138], ["C", 0.6693, 0.1675, 0.014], ["C", 0.8343, 0.5023, 0.0136], ["C", 0.0007, 0.8336, 0.0129], ["C", 0.0012, 0.3343, 0.013], ["Si", 0.1669, 0.6666, 0.0526], ["Si", 0.3341, 0.0005, 0.0528], ["Si", 0.1674, 0.1669, 0.0526], ["Si", 0.3339, 0.5005, 0.0534], ["Si", 0.5002, 0.8338, 0.0523], ["Si", 0.4998, 0.334, 0.0534], ["Si", 0.6673, 0.6674, 0.0525], ["Si", 0.8336, 0.9995, 0.0534], ["Si", 0.6668, 0.1664, 0.0535], ["Si", 0.8337, 0.501, 0.0532], ["Si", 0.9998, 0.8331, 0.0528], ["Si", 0.0002, 0.3338, 0.0531], ["C", 0.1667, 0.5, 0.0664], ["C", 0.3333, 0.8333, 0.0664], ["C", 0.1667, 1.0, 0.0664], ["C", 0.3333, 0.3333, 0.0664], ["C", 0.5, 0.6667, 0.0664], ["C", 0.5, 0.1667, 0.0664], ["C", 0.6667, 0.5, 0.0664], ["C", 0.8333, 0.8333, 0.0664], ["C", 0.6667, 1.0, 0.0664], ["C", 0.8333, 0.3333, 0.0664], ["C", 0.0, 0.6667, 0.0664], ["C", 0.0, 0.1667, 0.0664], ["Si", 0.1667, 0.5, 0.1064], ["Si", 0.3333, 0.8333, 0.1064], ["Si", 0.1667, 1.0, 0.1064], ["Si", 0.3333, 0.3333, 0.1064], ["Si", 0.5, 0.6667, 0.1064], ["Si", 0.5, 0.1667, 0.1064], ["Si", 0.6667, 0.5, 0.1064], ["Si", 0.8333, 0.8333, 0.1064], ["Si", 0.6667, 1.0, 0.1064], ["Si", 0.8333, 0.3333, 0.1064], ["Si", 0.0, 0.6667, 0.1064], ["Si", 0.0, 0.1667, 0.1064], ["C", 0.1667, 0.6667, 0.1197], ["C", 0.3333, 0.0, 0.1197], ["C", 0.1667, 0.1667, 0.1197], ["C", 0.3333, 0.5, 0.1197], ["C", 0.5, 0.8333, 0.1197], ["C", 0.5, 0.3333, 0.1197], ["C", 0.6667, 0.6667, 0.1197], ["C", 0.8333, 0.0, 0.1197], ["C", 0.6667, 0.1667, 0.1197], ["C", 0.8333, 0.5, 0.1197], ["C", 0.0, 0.8333, 0.1197], ["C", 0.0, 0.3333, 0.1197], ["Si", 0.1667, 0.6667, 0.1595], ["Si", 0.3333, 0.0, 0.1595], ["Si", 0.1667, 0.1667, 0.1595], ["Si", 0.3333, 0.5, 0.1595], ["Si", 0.5, 0.8333, 0.1595], ["Si", 0.5, 0.3333, 0.1595], ["Si", 0.6667, 0.6667, 0.1595], ["Si", 0.8333, 0.0, 0.1595], ["Si", 0.6667, 0.1667, 0.1595], ["Si", 0.8333, 0.5, 0.1595], ["Si", 0.0, 0.8333, 0.1595], ["Si", 0.0, 0.3333, 0.1595], ["C", 1.0, 0.5, 0.1727], ["C", 0.1667, 0.8333, 0.1727], ["C", 0.0, 0.0, 0.1727], ["C", 0.1667, 0.3333, 0.1727], ["C", 0.3333, 0.6667, 0.1727], ["C", 0.3333, 0.1667, 0.1727], ["C", 0.5, 0.5, 0.1727], ["C", 0.6667, 0.8333, 0.1727], ["C", 0.5, 1.0, 0.1727], ["C", 0.6667, 0.3333, 0.1727], ["C", 0.8333, 0.6667, 0.1727], ["C", 0.8333, 0.1667, 0.1727], ["Si", 1.0, 0.5, 0.2127], ["Si", 0.1667, 0.8333, 0.2127], ["Si", 0.0, 0.0, 0.2127], ["Si", 0.1667, 0.3333, 0.2127], ["Si", 0.3333, 0.6667, 0.2127], ["Si", 0.3333, 0.1667, 0.2127], ["Si", 0.5, 0.5, 0.2127], ["Si", 0.6667, 0.8333, 0.2127], ["Si", 0.5, 1.0, 0.2127], ["Si", 0.6667, 0.3333, 0.2127], ["Si", 0.8333, 0.6667, 0.2127], ["Si", 0.8333, 0.1667, 0.2127], ["C", 0.1667, 0.6667, 0.226], ["C", 0.3333, 0.0, 0.226], ["C", 0.1667, 0.1667, 0.226], ["C", 0.3333, 0.5, 0.226], ["C", 0.5, 0.8333, 0.226], ["C", 0.5, 0.3333, 0.226], ["C", 0.6667, 0.6667, 0.226], ["C", 0.8333, 0.0, 0.226], ["C", 0.6667, 0.1667, 0.226], ["C", 0.8333, 0.5, 0.226], ["C", 0.0, 0.8333, 0.226], ["C", 0.0, 0.3333, 0.226], ["H", 0.1667, 0.6667, 0.2486], ["H", 0.3333, 0.0, 0.2486], ["H", 0.1667, 0.1667, 0.2486], ["H", 0.3333, 0.5, 0.2486], ["H", 0.5, 0.8333, 0.2486], ["H", 0.5, 0.3333, 0.2486], ["H", 0.6667, 0.6667, 0.2486], ["H", 0.8333, 0.0, 0.2486], ["H", 0.6667, 0.1667, 0.2486], ["H", 0.8333, 0.5, 0.2486], ["H", 0.0, 0.8333, 0.2486], ["H", 0.0, 0.3333, 0.2486], ["O", 0.897, 0.2279, 0.78], ["O", 0.1372, 0.1901, 0.789], ["O", 0.3617, 0.1836, 0.9652], ["O", 0.951, 0.3175, 0.6652], ["O", 0.1354, 0.4781, 0.7192], ["O", 0.168, 0.1901, 0.733], ["Zn", 0.8657, 0.7429, 0.7737], ["Zn", 0.7935, 0.4694, 0.9423], ["O", 0.693, 0.8619, 0.964], ["Ge", 0.7817, 0.1551, 0.7491], ["Ge", 0.6528, 0.862, 0.7758], ["O", 0.3262, 0.2195, 0.8292], ["Ge", 0.9944, 0.2889, 0.853], ["O", 0.2151, 0.486, 0.7739], ["O", 0.3262, 0.0744, 0.7659], ["O", 0.9776, 0.4868, 0.6129], ["Zn", 0.7024, 0.2033, 0.8212], ["O", 0.5016, 0.0571, 0.8271], ["O", 0.4759, 0.8621, 0.6631], ["O", 0.9921, 0.9936, 0.9644], ["Ge", 0.5362, 0.5651, 0.6801], ["O", 0.6105, 0.2663, 0.9181], ["O", 0.137, 0.3799, 0.8799], ["Ge", 0.7986, 0.4336, 0.7655], ["O", 0.831, 0.906, 0.7686], ["O", 0.3386, 0.0367, 0.6639], ["O", 0.353, 0.0229, 0.9227], ["O", 0.7019, 0.6427, 0.7032], ["O", 0.4254, 0.6375, 0.9144], ["Zn", 0.7899, 0.1203, 0.6831], ["O", 0.1699, 0.8381, 0.966], ["Zn", 0.9788, 0.0208, 0.7399], ["O", 0.9777, 0.4868, 0.9651], ["O", 0.3216, 0.173, 0.6136], ["O", 0.0956, 0.3881, 0.8237], ["Ge", 0.2015, 0.8862, 0.7673], ["O", 0.6555, 0.1604, 0.6645], ["Zn", 0.0355, 0.5075, 0.687], ["O", 0.9844, 0.1937, 0.9227], ["O", 0.8229, 0.6673, 0.6116], ["O", 0.5017, 0.0181, 0.6147], ["Zn", 0.6648, 0.4812, 0.8211], ["O", 0.5377, 0.6889, 0.7632], ["Ge", 0.08, 0.3215, 0.7894], ["Ge", 0.8344, 0.8687, 0.6389], ["O", 0.0437, 0.8719, 0.7541], ["O", 0.1578, 0.1119, 0.8901], ["O", 0.6285, 0.0056, 0.7637], ["Ge", 0.0323, 0.7665, 0.8285], ["O", 0.1674, 0.6544, 0.6608], ["Zn", 0.0257, 0.6586, 0.6344], ["O", 0.1544, 0.3227, 0.6147], ["Ge", 0.4848, 0.0263, 0.6521], ["O", 0.6361, 0.8736, 0.8132], ["Ge", 0.1465, 0.5758, 0.7491], ["Ge", 0.5735, 0.7341, 0.8383], ["O", 0.7174, 0.3581, 0.7983], ["Ge", 0.8516, 0.01, 0.9467], ["Zn", 0.3174, 0.5717, 0.8797], ["Zn", 0.6199, 0.7699, 0.9093], ["O", 0.6557, 0.3263, 0.968], ["O", 0.6839, 0.7785, 0.8681], ["Ge", 0.3404, 0.6943, 0.6507], ["O", 0.5163, 0.0294, 0.9648], ["Ge", 0.3556, 0.514, 0.9463], ["O", 0.6681, 0.3616, 0.614], ["Zn", 0.3385, 0.3291, 0.6387], ["O", 0.0179, 0.9054, 0.8451], ["Ge", 0.4367, 0.1641, 0.8436], ["Zn", 0.4159, 0.5292, 0.7881], ["Zn", 0.2238, 0.3472, 0.7022], ["Zn", 0.9944, 0.3411, 0.9475], ["Ge", 0.1495, 0.2545, 0.9054], ["O", 0.4951, 0.5087, 0.9653], ["O", 0.313, 0.3718, 0.9203], ["O", 0.9984, 0.9865, 0.6149], ["Zn", 0.1916, 0.997, 0.6374], ["O", 0.8286, 0.2803, 0.8552], ["O", 0.8657, 0.66, 0.8122], ["O", 0.678, 0.6866, 0.6524], ["O", 0.4037, 0.7132, 0.8503], ["Zn", 0.8012, 0.3205, 0.6379], ["O", 0.3816, 0.5689, 0.6656], ["Ge", 0.6684, 0.521, 0.6328], ["O", 0.1681, 0.2499, 0.665], ["O", 0.1567, 0.8318, 0.6133], ["Zn", 0.016, 0.6515, 0.8875], ["O", 0.529, 0.4171, 0.6602], ["O", 0.9613, 0.6196, 0.7063], ["O", 0.0647, 0.8356, 0.905], ["O", 0.3207, 0.0047, 0.8655], ["O", 0.1815, 0.3663, 0.9658], ["O", 0.8615, 0.1861, 0.615], ["O", 0.3356, 0.6506, 0.9648], ["O", 0.8792, 0.0364, 0.6579], ["Zn", 0.0119, 0.8124, 0.9451], ["O", 0.1128, 0.699, 0.8522], ["Ge", 0.493, 0.1603, 0.9447], ["O", 0.9896, 0.5337, 0.7689], ["Zn", 0.8909, 0.933, 0.8726], ["O", 0.8408, 0.154, 0.9661], ["O", 0.3386, 0.6733, 0.614], ["O", 0.7385, 0.5546, 0.7587], ["O", 0.5374, 0.5696, 0.8223], ["O", 0.8389, 0.6593, 0.9637], ["Ge", 0.2303, 0.9962, 0.8976], ["Ge", 0.2774, 0.21, 0.7625], ["Ge", 0.8596, 0.6635, 0.6845], ["O", 0.4291, 0.471, 0.7106], ["O", 0.5972, 0.3272, 0.8526], ["O", 0.6999, 0.8561, 0.6137], ["O", 0.953, 0.8261, 0.6625], ["O", 0.8126, 0.9192, 0.9138], ["O", 0.5099, 0.4996, 0.6119], ["O", 0.8545, 0.1038, 0.7216], ["Ge", 0.0154, 0.2217, 0.6427], ["O", 0.8792, 0.4911, 0.9055], ["O", 0.8176, 0.5307, 0.6564], ["Zn", 0.5704, 0.5358, 0.7396], ["O", 0.9705, 0.1168, 0.8509], ["Zn", 0.7206, 0.3341, 0.8845], ["Zn", 0.3396, 0.8548, 0.8388], ["Zn", 0.125, 0.1012, 0.83], ["O", 0.7475, 0.2943, 0.7402], ["O", 0.4284, 0.3758, 0.7688], ["O", 0.2555, 0.7665, 0.7529], ["O", 0.1872, 0.8476, 0.8051]]}, "structure_after_r2scan": {"lattice_angstrom": [[9.228, 5.328, 0.0], [-9.228, 5.328, 0.0], [0.0, 0.0, 47.347]], "sites_fractional": [["Si", 0.9958, 0.4965, 0.5789], ["Si", 0.1653, 0.8316, 0.5788], ["Si", 0.9991, 0.9961, 0.5792], ["Si", 0.1618, 0.3299, 0.5792], ["Si", 0.3336, 0.6671, 0.5799], ["Si", 0.3315, 0.1672, 0.579], ["Si", 0.5002, 0.5, 0.5773], ["Si", 0.6716, 0.8357, 0.5796], ["Si", 0.4993, 0.0018, 0.5805], ["Si", 0.6652, 0.3366, 0.5785], ["Si", 0.8308, 0.6658, 0.5769], ["Si", 0.8386, 0.168, 0.5799], ["C", 0.1659, 0.6649, 0.5663], ["C", 0.3327, 0.9999, 0.5662], ["C", 0.1638, 0.1646, 0.5659], ["C", 0.3308, 0.4983, 0.5665], ["C", 0.5018, 0.8349, 0.5672], ["C", 0.4983, 0.332, 0.5649], ["C", 0.6655, 0.6678, 0.5647], ["C", 0.8357, 0.0015, 0.5659], ["C", 0.6688, 0.1684, 0.5675], ["C", 0.8319, 0.5, 0.5648], ["C", 0.9991, 0.832, 0.5653], ["C", 0.9998, 0.3332, 0.5653], ["Si", 0.1665, 0.6662, 0.5261], ["Si", 0.3333, 0.9999, 0.5261], ["Si", 0.1656, 0.1659, 0.5259], ["Si", 0.3323, 0.4994, 0.526], ["Si", 0.5004, 0.8337, 0.5265], ["Si", 0.4996, 0.3326, 0.5254], ["Si", 0.6663, 0.6671, 0.5253], ["Si", 0.8341, 0.0006, 0.5259], ["Si", 0.6673, 0.167, 0.5265], ["Si", 0.833, 0.4999, 0.5254], ["Si", 0.9998, 0.8333, 0.5255], ["Si", 0.0, 0.3332, 0.5257], ["C", 0.1667, 0.5, 0.5124], ["C", 0.3333, 0.8333, 0.5124], ["C", 0.1667, 1.0, 0.5124], ["C", 0.3333, 0.3333, 0.5124], ["C", 0.5, 0.6667, 0.5124], ["C", 0.5, 0.1667, 0.5124], ["C", 0.6667, 0.5, 0.5124], ["C", 0.8333, 0.8333, 0.5124], ["C", 0.6667, 1.0, 0.5124], ["C", 0.8333, 0.3333, 0.5124], ["C", 0.0, 0.6667, 0.5124], ["C", 0.0, 0.1667, 0.5124], ["Si", 0.1667, 0.5, 0.4724], ["Si", 0.3333, 0.8333, 0.4724], ["Si", 0.1667, 1.0, 0.4724], ["Si", 0.3333, 0.3333, 0.4724], ["Si", 0.5, 0.6667, 0.4724], ["Si", 0.5, 0.1667, 0.4724], ["Si", 0.6667, 0.5, 0.4724], ["Si", 0.8333, 0.8333, 0.4724], ["Si", 0.6667, 1.0, 0.4724], ["Si", 0.8333, 0.3333, 0.4724], ["Si", 0.0, 0.6667, 0.4724], ["Si", 0.0, 0.1667, 0.4724], ["C", 0.1667, 0.6667, 0.4591], ["C", 0.3333, 0.0, 0.4591], ["C", 0.1667, 0.1667, 0.4591], ["C", 0.3333, 0.5, 0.4591], ["C", 0.5, 0.8333, 0.4591], ["C", 0.5, 0.3333, 0.4591], ["C", 0.6667, 0.6667, 0.4591], ["C", 0.8333, 0.0, 0.4591], ["C", 0.6667, 0.1667, 0.4591], ["C", 0.8333, 0.5, 0.4591], ["C", 0.0, 0.8333, 0.4591], ["C", 0.0, 0.3333, 0.4591], ["Si", 0.1667, 0.6667, 0.4193], ["Si", 0.3333, 0.0, 0.4193], ["Si", 0.1667, 0.1667, 0.4193], ["Si", 0.3333, 0.5, 0.4193], ["Si", 0.5, 0.8333, 0.4193], ["Si", 0.5, 0.3333, 0.4193], ["Si", 0.6667, 0.6667, 0.4193], ["Si", 0.8333, 0.0, 0.4193], ["Si", 0.6667, 0.1667, 0.4193], ["Si", 0.8333, 0.5, 0.4193], ["Si", 0.0, 0.8333, 0.4193], ["Si", 0.0, 0.3333, 0.4193], ["C", 1.0, 0.5, 0.4061], ["C", 0.1667, 0.8333, 0.4061], ["C", 0.0, 0.0, 0.4061], ["C", 0.1667, 0.3333, 0.4061], ["C", 0.3333, 0.6667, 0.4061], ["C", 0.3333, 0.1667, 0.4061], ["C", 0.5, 0.5, 0.4061], ["C", 0.6667, 0.8333, 0.4061], ["C", 0.5, 1.0, 0.4061], ["C", 0.6667, 0.3333, 0.4061], ["C", 0.8333, 0.6667, 0.4061], ["C", 0.8333, 0.1667, 0.4061], ["Si", 1.0, 0.5, 0.3661], ["Si", 0.1667, 0.8333, 0.3661], ["Si", 0.0, 0.0, 0.3661], ["Si", 0.1667, 0.3333, 0.3661], ["Si", 0.3333, 0.6667, 0.3661], ["Si", 0.3333, 0.1667, 0.3661], ["Si", 0.5, 0.5, 0.3661], ["Si", 0.6667, 0.8333, 0.3661], ["Si", 0.5, 1.0, 0.3661], ["Si", 0.6667, 0.3333, 0.3661], ["Si", 0.8333, 0.6667, 0.3661], ["Si", 0.8333, 0.1667, 0.3661], ["C", 0.1667, 0.6667, 0.3528], ["C", 0.3333, 0.0, 0.3528], ["C", 0.1667, 0.1667, 0.3528], ["C", 0.3333, 0.5, 0.3528], ["C", 0.5, 0.8333, 0.3528], ["C", 0.5, 0.3333, 0.3528], ["C", 0.6667, 0.6667, 0.3528], ["C", 0.8333, 0.0, 0.3528], ["C", 0.6667, 0.1667, 0.3528], ["C", 0.8333, 0.5, 0.3528], ["C", 0.0, 0.8333, 0.3528], ["C", 0.0, 0.3333, 0.3528], ["H", 0.1667, 0.6667, 0.3302], ["H", 0.3333, 0.0, 0.3302], ["H", 0.1667, 0.1667, 0.3302], ["H", 0.3333, 0.5, 0.3302], ["H", 0.5, 0.8333, 0.3302], ["H", 0.5, 0.3333, 0.3302], ["H", 0.6667, 0.6667, 0.3302], ["H", 0.8333, 0.0, 0.3302], ["H", 0.6667, 0.1667, 0.3302], ["H", 0.8333, 0.5, 0.3302], ["H", 0.0, 0.8333, 0.3302], ["H", 0.0, 0.3333, 0.3302], ["Si", 0.9976, 0.5003, 0.9996], ["Si", 0.1683, 0.8329, 0.9998], ["Si", 0.0005, 0.9986, 0.0004], ["Si", 0.1707, 0.3383, 0.0006], ["Si", 0.3318, 0.6647, 0.9997], ["Si", 0.3373, 0.1679, 0.9993], ["Si", 0.5001, 0.501, 0.0], ["Si", 0.6681, 0.8355, 0.999], ["Si", 0.5003, 0.0026, 0.9992], ["Si", 0.6644, 0.3312, 0.0006], ["Si", 0.8331, 0.6658, 0.9991], ["Si", 0.8312, 0.1628, 0.0016], ["C", 0.1661, 0.6647, 0.013], ["C", 0.3344, 0.0009, 0.0132], ["C", 0.168, 0.1676, 0.0117], ["C", 0.3352, 0.5011, 0.0141], ["C", 0.5002, 0.8342, 0.0117], ["C", 0.5002, 0.335, 0.0135], ["C", 0.6674, 0.6682, 0.0121], ["C", 0.8343, 0.9987, 0.0137], ["C", 0.6673, 0.1661, 0.0137], ["C", 0.8319, 0.4998, 0.013], ["C", 0.9995, 0.8329, 0.013], ["C", 0.9997, 0.3328, 0.0127], ["Si", 0.1665, 0.6662, 0.0529], ["Si", 0.3337, 0.0002, 0.0529], ["Si", 0.1672, 0.1666, 0.0528], ["Si", 0.3337, 0.5002, 0.0535], ["Si", 0.4998, 0.8335, 0.0525], ["Si", 0.4999, 0.3336, 0.0532], ["Si", 0.6668, 0.667, 0.0527], ["Si", 0.8332, 0.9992, 0.0535], ["Si", 0.6665, 0.1665, 0.0533], ["Si", 0.833, 0.5001, 0.053], ["Si", 0.9996, 0.833, 0.053], ["Si", 1.0, 0.3335, 0.0531], ["C", 0.1667, 0.5, 0.0664], ["C", 0.3333, 0.8333, 0.0664], ["C", 0.1667, 1.0, 0.0664], ["C", 0.3333, 0.3333, 0.0664], ["C", 0.5, 0.6667, 0.0664], ["C", 0.5, 0.1667, 0.0664], ["C", 0.6667, 0.5, 0.0664], ["C", 0.8333, 0.8333, 0.0664], ["C", 0.6667, 1.0, 0.0664], ["C", 0.8333, 0.3333, 0.0664], ["C", 0.0, 0.6667, 0.0664], ["C", 0.0, 0.1667, 0.0664], ["Si", 0.1667, 0.5, 0.1064], ["Si", 0.3333, 0.8333, 0.1064], ["Si", 0.1667, 1.0, 0.1064], ["Si", 0.3333, 0.3333, 0.1064], ["Si", 0.5, 0.6667, 0.1064], ["Si", 0.5, 0.1667, 0.1064], ["Si", 0.6667, 0.5, 0.1064], ["Si", 0.8333, 0.8333, 0.1064], ["Si", 0.6667, 1.0, 0.1064], ["Si", 0.8333, 0.3333, 0.1064], ["Si", 0.0, 0.6667, 0.1064], ["Si", 0.0, 0.1667, 0.1064], ["C", 0.1667, 0.6667, 0.1197], ["C", 0.3333, 0.0, 0.1197], ["C", 0.1667, 0.1667, 0.1197], ["C", 0.3333, 0.5, 0.1197], ["C", 0.5, 0.8333, 0.1197], ["C", 0.5, 0.3333, 0.1197], ["C", 0.6667, 0.6667, 0.1197], ["C", 0.8333, 0.0, 0.1197], ["C", 0.6667, 0.1667, 0.1197], ["C", 0.8333, 0.5, 0.1197], ["C", 0.0, 0.8333, 0.1197], ["C", 0.0, 0.3333, 0.1197], ["Si", 0.1667, 0.6667, 0.1595], ["Si", 0.3333, 0.0, 0.1595], ["Si", 0.1667, 0.1667, 0.1595], ["Si", 0.3333, 0.5, 0.1595], ["Si", 0.5, 0.8333, 0.1595], ["Si", 0.5, 0.3333, 0.1595], ["Si", 0.6667, 0.6667, 0.1595], ["Si", 0.8333, 0.0, 0.1595], ["Si", 0.6667, 0.1667, 0.1595], ["Si", 0.8333, 0.5, 0.1595], ["Si", 0.0, 0.8333, 0.1595], ["Si", 0.0, 0.3333, 0.1595], ["C", 1.0, 0.5, 0.1727], ["C", 0.1667, 0.8333, 0.1727], ["C", 0.0, 0.0, 0.1727], ["C", 0.1667, 0.3333, 0.1727], ["C", 0.3333, 0.6667, 0.1727], ["C", 0.3333, 0.1667, 0.1727], ["C", 0.5, 0.5, 0.1727], ["C", 0.6667, 0.8333, 0.1727], ["C", 0.5, 1.0, 0.1727], ["C", 0.6667, 0.3333, 0.1727], ["C", 0.8333, 0.6667, 0.1727], ["C", 0.8333, 0.1667, 0.1727], ["Si", 1.0, 0.5, 0.2127], ["Si", 0.1667, 0.8333, 0.2127], ["Si", 0.0, 0.0, 0.2127], ["Si", 0.1667, 0.3333, 0.2127], ["Si", 0.3333, 0.6667, 0.2127], ["Si", 0.3333, 0.1667, 0.2127], ["Si", 0.5, 0.5, 0.2127], ["Si", 0.6667, 0.8333, 0.2127], ["Si", 0.5, 1.0, 0.2127], ["Si", 0.6667, 0.3333, 0.2127], ["Si", 0.8333, 0.6667, 0.2127], ["Si", 0.8333, 0.1667, 0.2127], ["C", 0.1667, 0.6667, 0.226], ["C", 0.3333, 0.0, 0.226], ["C", 0.1667, 0.1667, 0.226], ["C", 0.3333, 0.5, 0.226], ["C", 0.5, 0.8333, 0.226], ["C", 0.5, 0.3333, 0.226], ["C", 0.6667, 0.6667, 0.226], ["C", 0.8333, 0.0, 0.226], ["C", 0.6667, 0.1667, 0.226], ["C", 0.8333, 0.5, 0.226], ["C", 0.0, 0.8333, 0.226], ["C", 0.0, 0.3333, 0.226], ["H", 0.1667, 0.6667, 0.2486], ["H", 0.3333, 0.0, 0.2486], ["H", 0.1667, 0.1667, 0.2486], ["H", 0.3333, 0.5, 0.2486], ["H", 0.5, 0.8333, 0.2486], ["H", 0.5, 0.3333, 0.2486], ["H", 0.6667, 0.6667, 0.2486], ["H", 0.8333, 0.0, 0.2486], ["H", 0.6667, 0.1667, 0.2486], ["H", 0.8333, 0.5, 0.2486], ["H", 0.0, 0.8333, 0.2486], ["H", 0.0, 0.3333, 0.2486], ["O", 0.8781, 0.1948, 0.7789], ["O", 0.1193, 0.1624, 0.7895], ["O", 0.3528, 0.1769, 0.9648], ["O", 0.9483, 0.3047, 0.6648], ["O", 0.1238, 0.4554, 0.7188], ["O", 0.15, 0.1609, 0.733], ["Zn", 0.846, 0.7127, 0.773], ["Zn", 0.8005, 0.4798, 0.9451], ["O", 0.6882, 0.8571, 0.964], ["Ge", 0.761, 0.1238, 0.7484], ["Ge", 0.6318, 0.8306, 0.7751], ["O", 0.3107, 0.1914, 0.8286], ["Ge", 0.9808, 0.2692, 0.854], ["O", 0.1955, 0.4539, 0.7737], ["O", 0.3063, 0.0439, 0.7668], ["O", 0.9764, 0.483, 0.613], ["Zn", 0.6838, 0.1871, 0.8254], ["O", 0.4836, 0.0285, 0.8281], ["O", 0.4744, 0.8544, 0.6629], ["O", 0.9885, 0.9904, 0.9641], ["Ge", 0.5299, 0.5514, 0.6798], ["O", 0.5652, 0.2342, 0.9144], ["O", 0.1266, 0.3643, 0.8794], ["Ge", 0.7805, 0.4021, 0.7658], ["O", 0.8089, 0.8732, 0.7671], ["O", 0.3343, 0.0254, 0.6636], ["O", 0.3297, 0.9942, 0.9249], ["O", 0.6933, 0.6227, 0.7037], ["O", 0.4207, 0.6404, 0.9154], ["Zn", 0.7833, 0.1056, 0.6815], ["O", 0.1649, 0.8284, 0.9664], ["Zn", 0.9586, 0.9947, 0.7391], ["O", 0.9788, 0.4862, 0.9648], ["O", 0.3235, 0.1714, 0.6132], ["O", 0.0682, 0.3601, 0.8231], ["Ge", 0.1829, 0.8559, 0.7679], ["O", 0.6522, 0.1531, 0.664], ["Zn", 0.0324, 0.4941, 0.6858], ["O", 0.9804, 0.1867, 0.9231], ["O", 0.8209, 0.6643, 0.6121], ["O", 0.4995, 0.0115, 0.6145], ["Zn", 0.6476, 0.4554, 0.8209], ["O", 0.5173, 0.6562, 0.7633], ["Ge", 0.0586, 0.291, 0.7892], ["Ge", 0.8314, 0.8559, 0.6383], ["O", 0.0255, 0.8425, 0.7548], ["O", 0.1645, 0.1117, 0.8902], ["O", 0.6076, 0.9723, 0.7623], ["Ge", 0.0129, 0.7411, 0.8291], ["O", 0.1654, 0.6458, 0.6609], ["Zn", 0.0261, 0.6561, 0.6341], ["O", 0.1524, 0.3177, 0.6146], ["Ge", 0.4819, 0.0184, 0.6516], ["O", 0.618, 0.8442, 0.8125], ["Ge", 0.1294, 0.5466, 0.749], ["Ge", 0.5565, 0.7086, 0.8383], ["O", 0.7043, 0.3319, 0.7991], ["Ge", 0.8454, 0.0045, 0.947], ["Zn", 0.3118, 0.5546, 0.8819], ["Zn", 0.6131, 0.7682, 0.9103], ["O", 0.6527, 0.3197, 0.9661], ["O", 0.6676, 0.7578, 0.8682], ["Ge", 0.3386, 0.6867, 0.6504], ["O", 0.5112, 0.0225, 0.9648], ["Ge", 0.3525, 0.5145, 0.9471], ["O", 0.666, 0.3562, 0.6136], ["Zn", 0.3348, 0.3283, 0.637], ["O", 0.9982, 0.882, 0.8448], ["Ge", 0.4178, 0.1355, 0.8442], ["Zn", 0.398, 0.4965, 0.7879], ["Zn", 0.2148, 0.3245, 0.7008], ["Zn", 0.9931, 0.3347, 0.9491], ["Ge", 0.1449, 0.2465, 0.9061], ["O", 0.4931, 0.5074, 0.965], ["O", 0.3082, 0.3803, 0.9185], ["O", 0.9974, 0.9831, 0.6151], ["Zn", 0.1942, 0.9977, 0.6361], ["O", 0.815, 0.2588, 0.8583], ["O", 0.8468, 0.6342, 0.8125], ["O", 0.6735, 0.6759, 0.6531], ["O", 0.3857, 0.6865, 0.8502], ["Zn", 0.8005, 0.3145, 0.6372], ["O", 0.3768, 0.5589, 0.6656], ["Ge", 0.6644, 0.5118, 0.6324], ["O", 0.1631, 0.2339, 0.6639], ["O", 0.1565, 0.8286, 0.6133], ["Zn", 0.9965, 0.6419, 0.889], ["O", 0.5229, 0.4056, 0.6596], ["O", 0.9533, 0.6009, 0.7062], ["O", 0.046, 0.8284, 0.9052], ["O", 0.302, 0.9793, 0.8664], ["O", 0.1814, 0.3623, 0.9654], ["O", 0.8596, 0.179, 0.6148], ["O", 0.3299, 0.6486, 0.9652], ["O", 0.8749, 0.0235, 0.6576], ["Zn", 0.0111, 0.8159, 0.9465], ["O", 0.0907, 0.6746, 0.8535], ["Ge", 0.4771, 0.1443, 0.9448], ["O", 0.9711, 0.5017, 0.7686], ["Zn", 0.8734, 0.9123, 0.8726], ["O", 0.8358, 0.1497, 0.9659], ["O", 0.3357, 0.6651, 0.614], ["O", 0.7179, 0.5217, 0.7594], ["O", 0.5197, 0.5424, 0.8227], ["O", 0.8356, 0.6615, 0.964], ["Ge", 0.2185, 0.9826, 0.8987], ["Ge", 0.2572, 0.1787, 0.7626], ["Ge", 0.8529, 0.6475, 0.6844], ["O", 0.4179, 0.4503, 0.7097], ["O", 0.5837, 0.2979, 0.852], ["O", 0.6972, 0.8465, 0.6137], ["O", 0.947, 0.8114, 0.663], ["O", 0.804, 0.9167, 0.9134], ["O", 0.5088, 0.4963, 0.6118], ["O", 0.8375, 0.0779, 0.7209], ["Ge", 0.0104, 0.2083, 0.6416], ["O", 0.8564, 0.4811, 0.9066], ["O", 0.811, 0.5177, 0.6563], ["Zn", 0.5554, 0.5044, 0.7386], ["O", 0.9578, 0.0972, 0.8516], ["Zn", 0.7056, 0.3174, 0.8866], ["Zn", 0.3206, 0.8271, 0.8395], ["Zn", 0.1094, 0.0788, 0.8306], ["O", 0.7244, 0.2626, 0.7407], ["O", 0.4097, 0.3442, 0.7683], ["O", 0.2378, 0.7363, 0.7542], ["O", 0.1682, 0.8177, 0.8059]]}, "definitions": "The barrier for holes is the channel's valence edge less the insulator's, and that for electrons is the insulator's conduction edge less the channel's. By our own rule, the glass's valence edge passes over one filled level for every 20 anions, which in oxides usually puts it 0.2 to 0.7 eV under the highest, and with nitrogen can put it further. Its conduction edge passes over up to as many empty levels that are spread over fewer than ten atoms.", "run_times": ["r²SCAN and HSE06 on the channel's crystal (8 atoms): 8 s on 16 vCPUs (Intel Xeon).", "melt, quench and vibrations of the glass with PET-MAD, 6 runs (125 atoms): 2,520 to 3,848 s each on 4 vCPUs (AMD EPYC).", "r²SCAN relaxation of the glass in the DFT code, 6 runs (125 atoms): 154 to 912 s each on 16 vCPUs (AMD EPYC, Intel Xeon).", "levels of the glass in the DFT code, once with HSE06 and twice with dielectric-dependent PBE0, 6 runs (125 atoms): 476 to 1,098 s each on 16 vCPUs (AMD EPYC, Intel Xeon).", "melt and quench of the insulator on the channel with PET-MAD, 10 runs (295 atoms): 1,031 to 1,804 s each on 16 vCPUs (AMD EPYC, Intel Xeon).", "r²SCAN relaxation of the stack in the DFT code, 10 runs (391 atoms): 221 to 898 s each on 16 vCPUs (AMD EPYC, Intel Xeon)."]}